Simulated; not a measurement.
{"series": "Interstitial Ga at the dislocations of Si", "what_changes": "the dislocation", "about": "These values are gathered from the members' own records, and the series may have further members that aren't given here. A pair of members is compared in the methods that have both. The methods disagree on it if two put it in opposite orders, each by more than any stated margin, and it's otherwise too close to tell if one is within that margin. Signs are counted likewise. A percentage is null where the mean size is within the margin. Agreement between methods doesn't show that they're right.", "quantities": [{"quantity": "the binding energy at the best place found, with the Fermi level at mid-gap unless a note says otherwise, in eV (positive for attraction)", "methods_and_checks": ["Plane-wave PAW DFT, on periodic arrays of dislocations 1 to 4 nm apart. r²SCAN relaxed the structures, and the other methods are single points. This kind of calculation missed its small check against measurements. In Si, r²SCAN binds neutral O 44% and neutral B 90% more strongly than measured, and neutral Au 53% more weakly, though measurements average over sites. A weaker check of sites, mostly against images of nitride alloys, passed with 9 of 10: in eight cases in GaN, AlN and diamond (four from one experiment) r²SCAN puts the solute on the observed side of the core, as its size alone would, and in GaN it picks the dislocation that gathers more Al, but not the one that gathers more Mg. Binding energies in other hosts, and the charge levels, are unchecked."], "members": [{"member": "30° Shockley partial", "note": "Its charge is +1 at the core and +1 in the perfect crystal.", "r²SCAN": 1.44, "HSE06": 1.6, "dielectric-dependent r²SCAN hybrid": 1.48}, {"member": "90° Shockley partial (double period)", "note": "Its charge is +1 at the core and +1 in the perfect crystal.", "r²SCAN": 1.21, "HSE06": 1.36, "dielectric-dependent r²SCAN hybrid": 1.25}, {"member": "90° Shockley partial (single period)", "note": "Its charge is 0 at the core and +1 in the perfect crystal. Its record lists doubts.", "r²SCAN": 1.02, "HSE06": 0.97, "dielectric-dependent r²SCAN hybrid": 1.04}, {"member": "Frank partial of interstitial type", "note": "Its charge is +1 at the core and +1 in the perfect crystal.", "r²SCAN": 1.46, "HSE06": 1.51, "dielectric-dependent r²SCAN hybrid": 1.53}, {"member": "Frank partial of vacancy type", "note": "Its charge is 0 at the core and +1 in the perfect crystal.", "r²SCAN": 1.6, "HSE06": 1.55, "dielectric-dependent r²SCAN hybrid": 1.65}, {"member": "perfect 60° dislocation (glide set)", "note": "Its charge is +1 at the core and +1 in the perfect crystal. In r²SCAN the clean cell would itself take up charge at that Fermi level, so the neutral line isn't the true reference there.", "r²SCAN": 1.67, "HSE06": 1.83, "dielectric-dependent r²SCAN hybrid": 1.71}, {"member": "Lomer edge dislocation", "note": "Its charge is +1 at the core and +1 in the perfect crystal. Its record lists doubts.", "r²SCAN": 1.37, "HSE06": 1.49, "dielectric-dependent r²SCAN hybrid": 1.4}, {"member": "perfect screw dislocation (glide set)", "note": "Its charge is 0 at the core and +1 in the perfect crystal.", "r²SCAN": 1.48, "HSE06": 1.46, "dielectric-dependent r²SCAN hybrid": 1.55}], "agreement": {"margin": 0.03, "all methods": {"on_each_member's_sign": {"agree": 8, "disagree": 0}, "on_each_pair's_order": {"agree": 22, "disagree": 3, "too_close_to_tell": 3}}, "HSE06 against r²SCAN": {"on_each_member's_sign": {"agree": 8, "disagree": 0}, "on_each_pair's_order": {"agree": 22, "disagree": 2, "too_close_to_tell": 4}, "mean_difference": 0.065, "mean_absolute_difference_as_percent_of_the_mean_size": 6.8, "mean_absolute_difference_in_changes_between_members_as_percent_of_their_mean_size": 45.3}, "dielectric-dependent r²SCAN hybrid against r²SCAN": {"on_each_member's_sign": {"agree": 8, "disagree": 0}, "on_each_pair's_order": {"agree": 26, "disagree": 0, "too_close_to_tell": 2}, "mean_difference": 0.045, "mean_absolute_difference_as_percent_of_the_mean_size": 3.2, "mean_absolute_difference_in_changes_between_members_as_percent_of_their_mean_size": 8.5}}}]}